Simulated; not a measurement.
{"step": "CO* → C* + O*", "face": "C49-TiSi₂(021)", "about": "Part of a network of reactions for the thermal atomic layer deposition of TiSi2 on itself. The slab was cut from the crystal at rev-vdW-DF2's lattice (a = 3.537, b = 13.585, c = 3.572 Å), and is 8.6 Å thick, with its lowest 56% of atoms held and Si outermost. In rev-vdW-DF2 it had the lowest surface energy, by only 0.1%, of 34 endings of 9 low-index faces that aren't polar, each in its smallest cell, at chemical potentials midway between those of the film's equilibria with its two neighbouring solids. In rev-vdW-DF2's tests of this slab with Cl, CO and an adatom, a finer k-mesh than the energies' moved an energy of adsorption by up to 0.010 eV (0.7%), a wider cell (where the site was the same) by 0.01 eV (0.8%), and more held layers by 0.04 eV (3.3%), where the percentages are of those energies' mean size. By rev-vdW-DF2's static energies this ending would take up more Si even at the film's Si-poor limit, so a lone fragment here binds to a face that would probably be partly covered. The solid TiSi2 of a cycle's reactions is the usual form, against which this one's static energy is -0.015 eV an atom in rev-vdW-DF2. The film is taken to be this form of the crystal, though it may grow in another, or be amorphous.", "method": "Plane-wave PAW DFT in our DFT code. rev-vdW-DF2 made the structures and vibrations, from starts that learned potentials proposed, and r²SCAN+rVV10, optB88-vdW and RPBE are single points on those structures. optB88-vdW is close kin to rev-vdW-DF2, so their agreement shows little, and RPBE has no dispersion, so it binds large fragments too weakly. A star marks what is adsorbed. Each fragment is alone in its cell on a clean face, where a film that grows is crowded and rough. Energies are electronic, with no zero-point energy unless they say so. The slab is Ti30Si60, with its lowest 50 atoms held, in a cell of 1.36 nm² by 22.5 Å, with a dipole correction. Its k-mesh is 2×2 shifted for structures and 3×3 for energies, which are extrapolated from a Gaussian smearing of 0.2 eV. Each energy had a search for lower electronic states. rev-vdW-DF2's also tested for a magnet, and the other methods have spin only where it found one. Wavenumbers are with the slab held still, so by the reduced mass the stretch of a bond to one of its atoms is too low, by up to about half where that atom is much the lighter. Reactants and products are each at their lowest found, and apart, from runs that aren't among those timed here. Free molecules and solids were relaxed in rev-vdW-DF2 too, in cells and meshes of their own, and each method has one cutoff for them and the slab. Atoms count as bonded within 1.22 times the sum of their covalent radii plus 0.1 Å, and hollows of different stacking aren't told apart.", "search": "The learned potential PET-MAD began 18 scans and 40 guesses with the bonds half made, and refined the lowest, which it also tried at 24 other places. Another learned potential climbed from 32 copies of the lowest tops. DFT tried 4 of the lowest paths, and a lower one may exist. Moves between sites and conformers are taken to be faster than the step. One calculator jumped between all these structures, which is the likely cause of any warning on its trajectory's energy.", "known_errors": ["Against 15 barriers of small molecules on Ru, Rh, Ir and NiAl, derived from measurements (three are those of functionals that match molecular beams, one of them RPBE), the mean absolute error was 0.41 eV (46% of the mean size) in rev-vdW-DF2, 0.50 (55%) in r²SCAN+rVV10, 0.35 (39%) in optB88-vdW and 0.16 (18%) in RPBE. On average rev-vdW-DF2 put the 7 from the gas 0.56 eV (77%) too low, the 5 splittings on the surface 0.29 eV (31%) too low and the 3 recombinations 0.28 eV (22%) too high. In rev-vdW-DF2, 29 differences between them of over 0.2 eV (0.87 on average) were 58% off, and 86% had the right sign. So rev-vdW-DF2 missed our pass mark (0.2 eV and 25%, with differences under 50% off and 85% right in sign). RPBE met it. Trends between faces are barely tested. No measured case had a halogen, a precursor or a large ligand, or was on Mo or a silicide.", "A random 162 steps were searched again on PET-MAD alone, about three times as hard and from another seed. In rev-vdW-DF2 its top was over 0.1 eV lower (about 14% of a typical barrier) in 24, and that much higher in 11. Only 10 of the lower ones were converged saddles that lead to the products, and those were at most 0.5 eV lower.", "As a test of the program alone, VASP made r²SCAN+rVV10 single points on the same structures for 1099 steps of smaller fragments without spin. Its barriers differed from our DFT code's by a mean 0.004 eV (0.6% of their mean size), and by at most 0.03."], "outcome": "The top is a saddle that was converged on DFT's forces, with a negative curvature along its mode. DFT relaxations from its two sides gave the structures before and after it. Those could stop at 0.05 eV/Å, so either may be a shelf and no true minimum.", "top_above_the_reactants_eV": {"rev-vdW-DF2": 0.83, "r²SCAN+rVV10": 0.86, "optB88-vdW": 0.8, "RPBE": 1.15, "range": "0.35 eV, 38% of their mean size (0.06 eV without RPBE)"}, "top_above_the_free_molecule_eV": {"rev-vdW-DF2": -0.29, "r²SCAN+rVV10": -0.28, "optB88-vdW": -0.29, "RPBE": 0.46, "range": "0.75 eV, 227% of their mean size (0.01 eV without RPBE)", "signs": "differ, but only by RPBE's"}, "reaction_energy_eV": {"rev-vdW-DF2": -1.69, "r²SCAN+rVV10": -1.84, "optB88-vdW": -1.78, "RPBE": -1.28, "range": "0.56 eV, 34% of their mean size (0.15 eV without RPBE)", "signs": "agree"}, "rates": {"about": "By transition-state theory, at kT/h over the highest in free energy of the top and the two sides, with no tunnelling, diffusion or count of equivalent paths. Where two fragments meet, a constant is per site, and is to be multiplied by both coverages. The adsorbate's atoms vibrate harmonically on a rigid slab, with imaginary modes and those under 50 cm⁻¹ raised to that, which understates the entropy of what is loosely bound.", "°C": [200, 300, 400], "forward": {"rev-vdW-DF2_zero_point_change_to_the_top_eV": -0.06, "rev-vdW-DF2_prefactor_over_the_top_at_300_°C_per_s": "7.2e+11", "log10_rate_constant_per_s": {"rev-vdW-DF2": [3.6, 5.1, 6.1], "r²SCAN+rVV10": [3.4, 4.9, 5.9], "optB88-vdW": [3.9, 5.3, 6.3], "RPBE": [0.2, 2.3, 3.7], "range": [3.7, 3.0, 2.6], "range_without_RPBE": [0.5, 0.4, 0.4]}}, "backward": {"rev-vdW-DF2_zero_point_change_to_the_top_eV": -0.04, "rev-vdW-DF2_prefactor_over_the_top_at_300_°C_per_s": "9.0e+12", "log10_rate_constant_per_s": {"rev-vdW-DF2": [-13.6, -8.9, -5.6], "r²SCAN+rVV10": [-15.4, -10.4, -6.9], "optB88-vdW": [-14.2, -9.4, -6.1], "RPBE": [-12.6, -8.1, -4.9], "range": [2.8, 2.3, 2.0], "range_without_RPBE": [1.8, 1.5, 1.3]}}, "from_the_gas": {"about": "Of an ideal gas that is trapped at every collision, and then either leaves or takes this step, on 15 sites a nm².", "collisions_per_site_and_s_at_10_Pa": [15000.0, 14000.0, 13000.0], "log10_chance_per_collision": {"rev-vdW-DF2": [-0.9, -1.3, -1.6], "r²SCAN+rVV10": [-1.0, -1.4, -1.7], "optB88-vdW": [-0.9, -1.4, -1.7], "RPBE": [-8.9, -8.0, -7.3], "range": [8.0, 6.7, 5.7], "range_without_RPBE": [0.1, 0.1, 0.1]}}}, "in_rev-vdW-DF2": {"apart": {"CO*": "C to 1 Ti", "C*": "C to 2 Si and 2 Ti", "O*": "O to 1 Si and 2 Ti"}, "along_the_path": {"before": {"eV_against_the_top_on_the_structures_mesh": -0.25, "parting_C1–O2_Å": 1.45, "bonded": "C to 2 Si and 2 Ti; O to 1 Si and 1 Ti"}, "top": {"eV_against_the_top_on_the_structures_mesh": 0.0, "parting_C1–O2_Å": 1.8, "bonded": "C to 2 Si and 2 Ti; O to 1 Si and 1 Ti"}, "after": {"eV_against_the_top_on_the_structures_mesh": -2.17, "parting_C1–O2_Å": 2.65, "bonded": "C to 2 Si and 2 Ti; O to 1 Si and 2 Ti"}}, "at_the_top": {"bonds_to_the_slab_Å": {"C1–Si(s)": [1.81, 1.89], "C1–Ti(s)": [2.17, 2.32], "O2–Si(s)": [1.76], "O2–Ti(s)": [2.05]}, "bader_charge_e": -2.78, "bader_charges_e": {"C1": -1.64, "O2": -1.14}, "work_function_eV": {"clean": 4.95, "with_it": 4.93}, "d_band_centre_of_the_bonded_atoms_when_clean_eV": 1.01, "largest_move_of_a_slab_atom_Å": 0.56, "wavenumbers_cm-1": "396i 263 292 359 517 786", "structure_Å": "C1 0.00 0.00 0.33; O2 -1.77 -0.22 0.63; Ti(s) 0.87 1.03 -1.37; Ti(s) -1.31 -1.36 -1.02; Si(s) -1.25 1.41 0.22; Si(s) 1.17 -1.38 0.16"}}, "notes": ["No barrier was sought between the gas and its adsorbed state."], "run_times": ["a search for a fragment's poses with the learned potential PET-MAD (92 atoms): 140 s on 16 vCPUs (AMD EPYC).", "a search for a step's saddles with the learned potential PET-MAD (92 atoms): 635 s on 16 vCPUs (Intel Xeon).", "rev-vdW-DF2 search for a saddle and its ends in our DFT code, with the learned potential PET-MAD choosing the steps, 2 runs (92 atoms): 529 to 1,039 s each on 16 vCPUs (AMD EPYC, Intel Xeon).", "rev-vdW-DF2 relaxation of a slab in our DFT code (90 atoms): 52 s on 16 vCPUs (Intel Xeon).", "rev-vdW-DF2 single point on a slab in our DFT code, with a search for lower electronic states, 3 runs (90 to 92 atoms): 19 to 307 s each on 16 vCPUs (AMD EPYC).", "r²SCAN+rVV10 single point on a slab in our DFT code, with a search for lower electronic states, 2 runs (90 to 92 atoms): 118 to 239 s each on 16 vCPUs (AMD EPYC, Intel Xeon).", "optB88-vdW single point on a slab in our DFT code, with a search for lower electronic states, 2 runs (90 to 92 atoms): 46 to 53 s each on 16 vCPUs (AMD EPYC).", "RPBE single point on a slab in our DFT code, with a search for lower electronic states, 2 runs (90 to 92 atoms): 34 to 59 s each on 16 vCPUs (AMD EPYC, Intel Xeon).", "searches for saddles and their ends with a learned potential, and not DFT (92 atoms): 16 s on one shared H100.", "rev-vdW-DF2 force constants of an adsorbate by finite differences in our DFT code (92 atoms): 352 s on 16 vCPUs (Intel Xeon)."]}